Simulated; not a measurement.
{"material": "amorphous SiO₂/largely crystalline HfO₂ with an oxide layer of 75% Lu and 25% Pm", "family": "dipole layers between amorphous silica and largely crystalline hafnia", "design": {"dopant": "Pm", "codopant": "Lu", "share": 75}, "added_cations_1e14_per_cm2": {"Lu": 5.44, "Pm": 1.81}, "method": "Learned potentials made this structure. NEP89 quenched the two films, and PET-MAD relaxed them, and then, with every mass set to 25 u, melted the middle of the stack at 5000 K, held it at 3200 K for 4.5 ps, cooled it to 1400 K in 9 ps and then to 100 K, and relaxed it. r²SCAN in our DFT code at 500 eV (PAW, Γ point, dipole correction) then relaxed it for up to 12 steps, towards 0.12 eV/Å. Atoms tagged 0 stayed where the potentials put them, and those tagged 2 moved as one body. The undoped stacks' and crystalline oxides' values were calculated beforehand in our DFT code, with the same PAW files. A threshold shift is the vacuum step of a blank, which is the same stack with a layer of HfO₂, less this stack's. The learned potential is poor for open 4f shells, so it melted La in place of Pm, and only the DFT relaxation tells the two apart. There Pm is trivalent, with its 4f electrons held in the core, so their levels are left out of the gap.", "check_against_measurements": {"summary": "This method missed its check against measured shifts twice. At first, against the stack with no layer, only three of La, Al, Y, Mg and Sc had the right sign, where four were asked. The blank was brought in after that, and Ti, Ta, Sr and three lanthanides were tried, the last with Y standing in for them in the melt. Differences between layers were then 0.32 V off (root mean square), where 0.25 was allowed and predicting no change gives 0.44. Against the blank, ten of the 11 shifts were too negative, and two of the three measured as positive weren't reproduced. The most negative shift was about twice the largest reported for it, and for the four new elements with negative measured shifts, differences were no better than predicting none. So the check supports a large change's direction, and not its size. Most measured doses are unknown, and two values are inferred from abstracts. The other elements, and the gap, thickness and energy, are unchecked.", "properties": {"threshold shift": {"bar": "missed, with differences between layers 0.32 V off, where 0.25 was allowed and predicting no change gives 0.44, and two of three measured positive shifts not reproduced", "least_change_taken_as_resolved": "0.75 V"}}}, "limits": "There is no silicon channel, gate metal or fixed charge, and the layer was put at the interface by hand. The potentials have no explicit long-range electrostatics. PET-MAD's energies favour large dipoles more than r²SCAN's do, so it probably exaggerates differences between layers. The slab's free faces can set its gap. The melt's height is fixed by an assumed volume for each oxide, which the added thickness mostly repeats.", "caution": "Some of these results are doubtful; see the notes after them.", "zero_of_the_shifts": "The blank only adds HfO₂ to HfO₂, which should shift nothing, yet its vacuum step lies 0.26 ± 0.05 V from that of the stack with no layer, for an unknown cause. So the zero of these shifts is unsure by about that much, and those from the blank were mostly more negative than the measured ones.", "cells": 128, "threshold_shift_V": {"mean": -0.288, "standard_error": 0.068}, "added_thickness_angstrom": {"mean": 2.497, "standard_error": 0.023}, "slab_gap_r2SCAN_plus_HSE06_opening_eV": {"mean": 4.943, "standard_error": 0.042}, "energy_per_cation_from_crystalline_oxide_eV": {"mean": 0.068, "standard_error": 0.031}, "single_cells_shifts_V": [0.7, -0.38, -0.42, -1.09, 0.2, 0.17, 0.98, -0.91, -0.39, 0.43, -0.37, -1.19, -1.03, -0.59, 0.12, -0.29, -2.14, -1.01, -0.15, -1.35, 0.17, 0.38, 1.0, 0.94, 0.61, -0.11, -0.06, -1.11, 0.69, 0.49, -0.33, -1.55, -0.23, 0.39, -2.07, -1.22, 0.08, 0.14, -0.16, -0.78, -0.55, -0.6, -0.88, -0.23, -0.45, 1.02, 1.23, 0.61, -0.61, 0.43, -0.31, 1.47, -0.36, -0.37, -0.54, -0.46, -1.29, 0.37, -0.53, -0.54, -0.21, -0.71, -0.93, -1.56, -0.07, -0.81, -0.22, 0.14, -0.09, 0.59, -0.25, 0.7, 1.68, -0.34, -0.96, 0.06, -1.21, -0.73, -0.69, -0.89, -1.21, -0.09, 0.52, -0.89, -1.01, 0.06, -1.91, -0.41, -0.3, 0.38, -0.62, -0.43, 0.09, -0.29, 0.24, 0.01, -0.95, -0.74, -0.63, -0.36, -0.58, -0.99, 1.33, -0.61, -0.92, 0.44, 0.82, -0.78, -0.6, -0.47, -0.09, -1.73, -1.76, -0.7, 1.8, 0.54, -1.13, -0.24, -0.35, -0.35, -0.36, -1.14, -0.28, -1.46, -0.87, 1.0, 0.45, 1.23], "report": "Means over 128 cells, each ± its standard error. Learned potentials melted, quenched and relaxed them, and r²SCAN relaxed their middles further.\nThreshold shift from the blank: −0.29 ± 0.07 V. Single cells scatter by 0.77 V, with quartiles of −0.79, −0.36 and +0.17 V.\nThat is a dipole of −0.11 ± 0.03 D for each added cation, counted positive where the hafnia's side is positive.\nFrom the stack with no layer, the shift would be −0.02 ± 0.07 V. The check against measurements didn't settle which zero is better.\nFormal ionic charges on the same atoms, with no electronic screening, would give −0.03 ± 0.31 V from the blank.\nIn 4 of the cells, HSE06 at fixed atoms moves the shift by +0.01 ± 0.01 V. That isn't included.\nNo measured shift was compared for Lu.\nNo measured shift was compared for Pm.\nLu: effective coordination number 5.2, with Lu–O bonds of 2.20 Å. Of its oxygens, 49% also bind Si and 56% Hf. Its depths have a standard deviation of 2.1 Å.\nPm: effective coordination number 5.2, with Pm–O bonds of 2.36 Å. Of its oxygens, 48% also bind Si and 54% Hf. Its depths have a standard deviation of 2.1 Å.\nAgainst the stack with no layer, Si–O–Si bridges change by −3.7 ± 0.2 a cell, and oxygens on just one Si by +7.4 ± 0.4. Against the blank, whose HfO₂ itself opens about two bridges, they change by −1.6 ± 0.2 and +3.3 ± 0.4.\nThickness added to the stack with no layer: +2.50 ± 0.02 Å. The melt was held 2.62 Å taller, by an assumed 36.1 Å³ for each added cation with its oxygen, so this thickness mostly repeats an input.\nGap of the whole slab: 4.94 ± 0.04 eV, against 5.09 in the blank. It is r²SCAN's mean of 3.89 eV, plus the 1.05 eV that HSE06 adds in 4 of the cells.\nIn r²SCAN the highest filled state lies 92% on O, with 16% in the two unmelted outer layers. In r²SCAN the lowest empty state lies 47% on Hf, 45% on O, with 63% in the two unmelted outer layers. A state's shares are as our DFT code divides it among the atoms, and another division would give other shares.\nEnergy to take in a cation from Lu₂O₃ (space group 206, relaxed in r²SCAN in VASP) and Pm₂O₃ (space group 206, relaxed in r²SCAN in VASP): +0.07 ± 0.03 eV. It includes what the fast quench leaves in the glass.\nThe learned potential is poor for open 4f shells, so it melted La in place of Pm, and only the DFT relaxation tells the two apart. There Pm is trivalent, with its 4f electrons held in the core, so their levels are left out of the gap.\nr²SCAN's root mean square force on the melted atoms was 0.26 eV/Å before it relaxed them. The largest force left in a cell has a median of 0.10 eV/Å, and is at most 1.70.", "notes_on_the_results": {"known_limit": "Where our DFT code holds a lanthanide's 4f shell in the core, it uses pslibrary's PAW files with an added f projector. That projector was set by agreement with VASP, so a repeat in VASP isn't wholly independent. "}, "run_times": ["melt and quench of 2 cells with the learned potential PET-MAD, 64 runs (164 atoms): 2,552 to 5,030 s each on 4 vCPUs (AMD EPYC, Intel Xeon).", "r²SCAN relaxation in our DFT code, 128 runs (164 atoms): 147 to 1,136 s each on 16 vCPUs (AMD EPYC, Intel Xeon).", "HSE06 single point in our DFT code, 4 runs (164 atoms): 464 to 1,301 s each on 16 vCPUs (AMD EPYC, Intel Xeon)."]}